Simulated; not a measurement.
{"formula": "ZnNiGaO4", "space_group": "C2/c", "property": "infrared spectrum", "method": {"name": "r²SCAN+U (U = 2.4 eV on Ni), from the harmonic vibrations at Γ and the Born charges, with those charges from Berry phases, and with the electronic permittivity in HSE06", "program": "dft", "known_error": "In our tests of r²SCAN on 200 measured infrared and Raman lines of 41 crystals, half of the frequencies were within 1.6% and nine in ten within 7%, soft ones worst, but no intensity was compared with a measurement; none of those tests was on a magnet."}, "notes": ["In our tests HSE06's electronic permittivity was 5% below the measured one in MnO, and 7 to 25% below PBEsol+U's in four oxides.", "By symmetry, the optical modes are 7Ag + 8Bg, seen in Raman spectra alone; and 12Au + 12Bu, seen in infrared spectra alone.", "Only a few kinds of bond are examined in naming a mode's motion, so it may also stretch others.", "The magnetic order has less symmetry than the atoms, and the modes are averaged over its domains, so any splitting that it causes is left out.", "The lines are at their harmonic, transverse frequencies. Stability away from Γ wasn't calculated. Intensities are areas, averaged over directions and for a mole of the formula as it's written. A relative one has the largest as 100, and is null where symmetry forbids the line. Brackets give the direction of the field that is absorbed. Only the main shares of the kinetic energy are given.", "The remaining notes are on the crystal's structure and ground state.", "In our tests on oxides, the gap in r²SCAN with a U missed measured ones by 0.5 eV on average, and was about as often too wide as too narrow.", "r²SCAN+U can choose the wrong magnetic order, or give one to a crystal that really has none.", "With a U, an order of the d orbitals can distort a crystal far more than it really does."], "caution": "The crystal's structure or ground state is in some doubt; see the notes after the results.", "values": {"infrared_active_lines": 24, "strongest_line_cm-1": 382, "its_intensity_km_per_mol": 718, "total_intensity_km_per_mol": 3512, "highest_polar_longitudinal_frequency_cm-1": 688, "lines": [{"frequency_cm-1": 148, "symmetry": "Bu (⊥ b)", "relative_intensity": 3, "raman_active": false, "kinetic_energy": "Ga 62%, Ni 22%"}, {"frequency_cm-1": 151, "symmetry": "Au (∥ b)", "relative_intensity": 0, "raman_active": false, "kinetic_energy": "Ga 74%, Ni 16%"}, {"frequency_cm-1": 167, "symmetry": "Bu (⊥ b)", "relative_intensity": 1, "raman_active": false, "kinetic_energy": "Zn 49%, Ga 40%"}, {"frequency_cm-1": 172, "symmetry": "Bg", "relative_intensity": null, "raman_active": true, "kinetic_energy": "Zn 91%"}, {"frequency_cm-1": 172, "symmetry": "Au (∥ b)", "relative_intensity": 3, "raman_active": false, "kinetic_energy": "Zn 53%, Ga 22%"}, {"frequency_cm-1": 178, "symmetry": "Ag", "relative_intensity": null, "raman_active": true, "kinetic_energy": "Zn 94%"}, {"frequency_cm-1": 182, "symmetry": "Bg", "relative_intensity": null, "raman_active": true, "kinetic_energy": "Zn 93%"}, {"frequency_cm-1": 189, "symmetry": "Bu (⊥ b)", "relative_intensity": 9, "raman_active": false, "kinetic_energy": "Zn 47%, Ni 33%"}, {"frequency_cm-1": 196, "symmetry": "Bu (⊥ b)", "relative_intensity": 1, "raman_active": false, "kinetic_energy": "Ni 39%, Ga 35%"}, {"frequency_cm-1": 246, "symmetry": "Au (∥ b)", "relative_intensity": 2, "raman_active": false, "kinetic_energy": "Ni 60%, Ga 38%"}, {"frequency_cm-1": 262, "symmetry": "Au (∥ b)", "relative_intensity": 2, "raman_active": false, "kinetic_energy": "Ni 49%, Ga 41%"}, {"frequency_cm-1": 308, "symmetry": "Au (∥ b)", "relative_intensity": 13, "raman_active": false, "kinetic_energy": "Ni 35%, Ga 32%, Zn 17%"}, {"frequency_cm-1": 309, "symmetry": "Bu (⊥ b)", "relative_intensity": 28, "raman_active": false, "kinetic_energy": "Ga 39%, Ni 31%, Zn 19%"}, {"frequency_cm-1": 321, "symmetry": "Bg", "relative_intensity": null, "raman_active": true, "kinetic_energy": "O 98%", "motion": "stretches Ni–O"}, {"frequency_cm-1": 329, "symmetry": "Ag", "relative_intensity": null, "raman_active": true, "kinetic_energy": "O 100%"}, {"frequency_cm-1": 332, "symmetry": "Bu (⊥ b)", "relative_intensity": 15, "raman_active": false, "kinetic_energy": "Ga 40%, Ni 29%, O 20%"}, {"frequency_cm-1": 353, "symmetry": "Bg", "relative_intensity": null, "raman_active": true, "kinetic_energy": "O 100%", "motion": "stretches Ga–O"}, {"frequency_cm-1": 364, "symmetry": "Ag", "relative_intensity": null, "raman_active": true, "kinetic_energy": "O 100%", "motion": "stretches Ga–O"}, {"frequency_cm-1": 375, "symmetry": "Au (∥ b)", "relative_intensity": 26, "raman_active": false, "kinetic_energy": "Ga 50%, O 25%, Ni 24%"}, {"frequency_cm-1": 382, "symmetry": "Bu (⊥ b)", "relative_intensity": 100, "raman_active": false, "kinetic_energy": "O 70%, Ni 25%", "motion": "stretches Ni–O"}, {"frequency_cm-1": 384, "symmetry": "Ag", "relative_intensity": null, "raman_active": true, "kinetic_energy": "O 100%", "motion": "stretches Ni–O"}, {"frequency_cm-1": 423, "symmetry": "Au (∥ b)", "relative_intensity": 8, "raman_active": false, "kinetic_energy": "O 75%, Ni 15%"}, {"frequency_cm-1": 430, "symmetry": "Bu (⊥ b)", "relative_intensity": 21, "raman_active": false, "kinetic_energy": "O 87%", "motion": "stretches Ga–O"}, {"frequency_cm-1": 441, "symmetry": "Bg", "relative_intensity": null, "raman_active": true, "kinetic_energy": "O 94%"}, {"frequency_cm-1": 472, "symmetry": "Bg", "relative_intensity": null, "raman_active": true, "kinetic_energy": "O 95%"}, {"frequency_cm-1": 474, "symmetry": "Bu (⊥ b)", "relative_intensity": 23, "raman_active": false, "kinetic_energy": "O 79%, Ni 17%", "motion": "stretches Ga–O and Ni–O"}, {"frequency_cm-1": 480, "symmetry": "Ag", "relative_intensity": null, "raman_active": true, "kinetic_energy": "O 95%"}, {"frequency_cm-1": 518, "symmetry": "Au (∥ b)", "relative_intensity": 29, "raman_active": false, "kinetic_energy": "O 82%, Ni 17%", "motion": "stretches Ga–O"}, {"frequency_cm-1": 530, "symmetry": "Bu (⊥ b)", "relative_intensity": 79, "raman_active": false, "kinetic_energy": "O 70%, Ni 27%", "motion": "stretches Ni–O and Ga–O"}, {"frequency_cm-1": 537, "symmetry": "Au (∥ b)", "relative_intensity": 50, "raman_active": false, "kinetic_energy": "O 75%, Ni 24%", "motion": "stretches Ni–O and Ga–O"}, {"frequency_cm-1": 556, "symmetry": "Au (∥ b)", "relative_intensity": 2, "raman_active": false, "kinetic_energy": "O 94%", "motion": "stretches Ga–O and Ni–O"}, {"frequency_cm-1": 575, "symmetry": "Bg", "relative_intensity": null, "raman_active": true, "kinetic_energy": "O 99%", "motion": "stretches Ni–O"}, {"frequency_cm-1": 577, "symmetry": "Ag", "relative_intensity": null, "raman_active": true, "kinetic_energy": "O 99%", "motion": "stretches Ni–O"}, {"frequency_cm-1": 597, "symmetry": "Bu (⊥ b)", "relative_intensity": 13, "raman_active": false, "kinetic_energy": "O 83%", "motion": "stretches Ni–O"}, {"frequency_cm-1": 610, "symmetry": "Au (∥ b)", "relative_intensity": 29, "raman_active": false, "kinetic_energy": "O 80%, Ni 18%", "motion": "stretches Ni–O"}, {"frequency_cm-1": 617, "symmetry": "Bg", "relative_intensity": null, "raman_active": true, "kinetic_energy": "O 99%", "motion": "stretches Ga–O"}, {"frequency_cm-1": 618, "symmetry": "Bu (⊥ b)", "relative_intensity": 30, "raman_active": false, "kinetic_energy": "O 83%", "motion": "stretches Ni–O and Ga–O"}, {"frequency_cm-1": 686, "symmetry": "Au (∥ b)", "relative_intensity": 0, "raman_active": false, "kinetic_energy": "O 98%", "motion": "stretches Ga–O"}, {"frequency_cm-1": 691, "symmetry": "Ag", "relative_intensity": null, "raman_active": true, "kinetic_energy": "O 100%"}]}, "structure": {"cell": {"a": 8.136, "b": 8.109, "c": 5.897, "beta": 133.43}, "sites": [["Zn", "4e", 0, 0.38, 0.25], ["Ni", "4c", 0.25, 0.25, 0], ["Ga", "4a", 0, 0, 0], ["O", "8f", 0.0126, 0.2402, 0.9914], ["O", "8f", 0.2262, 0.0154, 0.9675]], "relaxed_in": "r²SCAN+U (U = 2.4 eV on Ni)", "starting_structure": "a calculated one from the Alexandria database"}, "ground_state": {"method": "r²SCAN+U", "program": "dft", "energy_above_hull_meV_per_atom": 2, "magnetic_order": "antiferromagnetic", "kind_of_order_is_decided_in_this_method": false}, "notes_on_the_results": {"notes": ["The Born charges, as means over directions and each element's atoms, are 2.33 for Zn, 1.96 for Ni, 3.15 for Ga and −1.86 for O. A line's dipole needn't follow from the mean Born charges, since their principal values run from 1.43 to 2.74 for Ni, from 1.82 to 4.58 for Ga and from −2.24 to −1.51 for O.", "The remaining notes are on the crystal's structure and ground state.", "The crystal's relaxation began in space group Imma with 14 atoms in the primitive cell, and didn't keep that symmetry.", "The magnetic order is undecided, since the lowest states are too close to rank with confidence.", "The gap depends on the order: in r²SCAN+U and on the same k-points, another state, with a net moment of 1.0 μB per formula unit, has a gap that is 0.14 eV narrower.", "Against the structure on which the magnetic orders were first compared, the lowest one's relaxation strains the crystal by up to 3.0% and shifts atoms by up to 0.07 Å."]}, "run_times": {"this_property": ["r²SCAN+U finite-difference Γ-point phonons with their ground state (14 atoms, 300 k-points, spin-polarised): 27 min on 16 vCPUs (AMD EPYC).", "r²SCAN+U single point with Berry-phase polarisation, 43 runs (14 atoms, 7×7×7 k-mesh, spin-polarised): 29 to 57 s each on 16 vCPUs (AMD EPYC), summing to 31 min.", "HSE06 single point (14 atoms, 60 k-points, spin-polarised): 5.8 min on 16 vCPUs (AMD EPYC).", "HSE06 DFPT permittivity and Born charges with their ground state (14 atoms, 60 k-points, further k-points of its own for the field's response, spin-polarised): 5.6 min on 32 vCPUs (AMD EPYC).", "Together these used 20 vCPU-hours."]}}